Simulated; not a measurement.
{"formula": "NaNO2", "space_group": "Imm2", "property": "the elastic constants, and the bulk, shear and Young's moduli", "method": {"name": "small strains, starting from the crystal as relaxed in RPBE", "program": "our DFT code", "run_in": "RPBE", "as_run": ["Our DFT code strained the relaxed crystal, in RPBE."], "by_quantity": ["bulk modulus: RPBE, Hill's mean"], "in_general": "The cell is strained slightly along each independent direction, its atoms are relaxed, and the elastic constants are read from the stresses, in the ground state's own method and magnetic order. The moduli are Hill's means for a dense polycrystal at 0 K. They say how a perfect crystal gives at first, and nothing of when it yields or breaks. Our DFT code, VASP or ABINIT gives the forces and stresses, and our own scripts fit the constants to them. Outside our DFT code they also relax the atoms, and they correct VASP's stress for its cutoff."}, "notes": ["Our DFT code strained the relaxed crystal, in RPBE."], "values": {"bulk_modulus_in_GPa": 19, "shear_modulus_in_GPa": 10, "Young's_modulus_in_GPa": 25}, "structure": {"cell": {"a": 3.831, "b": 5.586, "c": 5.755}, "sites": [["Na", "2a", 0, 0, 0], ["N", "2a", 0, 0, 0.4637], ["O", "4d", 0, 0.1918, 0.5834]], "relaxed_in": "RPBE", "starting_structure": "a measured one from the Crystallography Open Database"}, "notes_on_the_results": {"notes": ["Elastic constants in GPa (atoms relaxed under strains of about 1%, x along a and y in the plane of a and b): C₁₁ = 23.2, C₁₂ = 9.6, C₁₃ = 11.5, C₂₂ = 46.9, C₂₃ = 12.7, C₃₃ = 44.1, C₄₄ = 10.6, C₅₅ = 6.5, C₆₆ = 8.4.", "A polycrystal, by Hill's mean: bulk modulus 19.2 GPa, shear modulus 9.9 GPa, Young's modulus 25.3 GPa, Poisson's ratio 0.28."]}, "run_times": {"this_calculation": ["Our DFT code, RPBE relaxation in a fixed cell for the elastic constants, 6 runs (4 atoms, 288 k-points): from 6 s (4 steps) to 15 s (6 steps) on 4 vCPUs, summing to 58 s."]}}